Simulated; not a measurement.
{"material": "amorphous Ga₀.₈Zr₀.₂O₁.₆ on GaN", "family": "amorphous insulators on GaN and silicon carbide", "design": {"channel": "GaN", "host": "Ga", "guest": "Zr", "share": 0.2, "nitrogen": 0}, "what": "one cell of amorphous Ga₀.₈Zr₀.₂O₁.₆", "formula": "Ga36Zr9O72", "method": "Quenched from the melt with the learned potential PET-MAD, which also gave the vibrations, and relaxed with its cell in r²SCAN (our DFT code). The gap with vibrations is from one snapshot, so its difference from the gap at rest is noisy. A gap is at Γ. It passes over one filled level for every 20 anions, and up to as many empty ones that are spread over fewer than ten atoms. The optical permittivity is from r²SCAN in VASP.", "check_against_measurements": {"summary": "Barriers for holes were compared with 18 photoemission values from three groups, mostly of simple oxides on GaN. A change of insulator within one group's values was 0.63 eV off, against 1.03 eV for predicting no change, but among the metal oxides alone it was hardly better than predicting no change. Barriers for electrons failed the same check (1.6 eV off, no better than no change), and oxynitrides, the interface's own dipole and the other properties are unchecked.", "properties": {"barrier for holes": {"bar": "missed, with an error in a change of 0.63 eV, where 0.5 was allowed and predicting no change gives 1.03", "least_change_taken_as_resolved": "0.65 eV"}}, "failed": {"barrier for electrons": "an error in a change of 1.63 eV, against a bar of 0.50 and 1.60 for predicting no change"}}, "known_limit": "Against 12 measured cases on GaN and SiC, ten of this method's conduction edges were within about 0.8 eV, as often high as low. MgO's was about 3 eV too low, and that of an oxide of Al and Ti 1.5 eV too high. So a change in the barrier for electrons between insulators was no better than predicting none.", "caveats": ["By our own rule, a cell is partly crystallised if its cations' strongest Bragg peak is over half a perfect crystal's. Glassy ones have 0.15 to 0.4 of it, and some lie between.", "The hybrid's gaps of these glasses can miss those of real films by about 2 eV either way. Silica's is 9.9 eV against a measured 8.9 (Afanas'ev and Stesmans, 2000), and MgO's barriers on GaN are 2.3 eV for holes and 0.1 for electrons, against a measured 1.2 and 2.8 (Supardan and colleagues, 2019)."], "quench_ps": 13.8, "partly_crystallised": false, "density_g_cm3": 4.867, "optical_permittivity_zz": 3.564, "gap_ev": {"r2scan": 3.149, "hse06": 4.268, "dielectric_dependent_pbe0": 5.314, "dielectric_dependent_pbe0_with_vibrations": 4.987}, "cations": {"Ga": {"anions_around": 4.5, "median_bond_angstrom": 1.884}, "Zr": {"anions_around": 6.333, "median_bond_angstrom": 2.137}}, "largest_force_left_ev_angstrom": 0.041, "structure_from_learned_potential": {"lattice_angstrom": [[11.526, 0.0, 0.0], [0.0, 11.526, 0.0], [0.0, 0.0, 11.526]], "sites_fractional": [["O", 0.7196, 0.111, 0.1211], ["Ga", 0.1864, 0.6463, 0.7527], ["O", 0.3502, 0.733, 0.5421], ["O", 0.6918, 0.6223, 0.0755], ["Ga", 0.2659, 0.9071, 0.0269], ["O", 0.2767, 0.539, 0.0891], ["Ga", 0.2898, 0.6124, 0.4515], ["O", 0.0847, 0.6279, 0.1687], ["O", 0.1069, 0.1603, 0.9055], ["Ga", 0.0282, 0.2749, 0.9833], ["O", 0.0251, 0.9934, 0.7166], ["O", 0.1601, 0.6062, 0.5883], ["O", 0.1409, 0.9345, 0.2564], ["O", 0.9619, 0.8608, 0.508], ["O", 0.3097, 0.0333, 0.1137], ["O", 0.6573, 0.177, 0.6288], ["O", 0.7562, 0.6061, 0.5459], ["O", 0.8823, 0.2178, 0.9749], ["Ga", 0.3477, 0.3798, 0.6227], ["Ga", 0.6663, 0.315, 0.516], ["O", 0.2408, 0.0709, 0.7458], ["O", 0.3036, 0.1187, 0.3156], ["O", 0.2037, 0.9424, 0.5284], ["O", 0.6274, 0.9793, 0.7896], ["O", 0.2335, 0.3585, 0.735], ["Ga", 0.5787, 0.8558, 0.3316], ["Zr", 0.5986, 0.4778, 0.9876], ["O", 0.1802, 0.7245, 0.3812], ["Ga", 0.0123, 0.3013, 0.2421], ["Ga", 0.3599, 0.4003, 0.0795], ["O", 0.3538, 0.3196, 0.2219], ["Ga", 0.6947, 0.5329, 0.6888], ["O", 0.2148, 0.6528, 0.9207], ["Ga", 0.906, 0.982, 0.6104], ["Ga", 0.3269, 0.169, 0.462], ["O", 0.9864, 0.5773, 0.445], ["O", 0.4898, 0.4888, 0.1553], ["Ga", 0.6203, 0.7603, 0.06], ["O", 0.0411, 0.3869, 0.1096], ["Zr", 0.579, 0.2364, 0.7773], ["O", 0.3707, 0.8853, 0.9105], ["O", 0.9655, 0.9947, 0.0658], ["O", 0.8202, 0.3681, 0.5001], ["Ga", 0.9847, 0.6188, 0.291], ["O", 0.7343, 0.7832, 0.385], ["Ga", 0.269, 0.189, 0.1655], ["O", 0.8916, 0.0091, 0.304], ["Ga", 0.8136, 0.5372, 0.1227], ["O", 0.7576, 0.93, 0.5862], ["Ga", 0.4479, 0.6429, 0.637], ["Ga", 0.0227, 0.0197, 0.8914], ["O", 0.2842, 0.2686, 0.0149], ["O", 0.1947, 0.1934, 0.5406], ["O", 0.2333, 0.4711, 0.4048], ["O", 0.0599, 0.4025, 0.893], ["Ga", 0.367, 0.6012, 0.9164], ["Ga", 0.7618, 0.1119, 0.285], ["O", 0.6714, 0.565, 0.8547], ["O", 0.4513, 0.0709, 0.5145], ["O", 0.352, 0.6195, 0.7591], ["O", 0.7076, 0.8779, 0.0024], ["O", 0.1711, 0.7998, 0.7068], ["Ga", 0.0234, 0.033, 0.2077], ["Zr", 0.1185, 0.785, 0.5371], ["O", 0.1461, 0.9149, 0.9207], ["O", 0.0304, 0.3836, 0.6115], ["O", 0.7309, 0.4048, 0.0954], ["Zr", 0.0942, 0.547, 0.001], ["O", 0.8643, 0.2391, 0.2329], ["O", 0.5615, 0.8604, 0.5015], ["Ga", 0.9515, 0.2746, 0.515], ["Ga", 0.0014, 0.4537, 0.7507], ["Ga", 0.6912, 0.7611, 0.5467], ["O", 0.0434, 0.5983, 0.8087], ["O", 0.7087, 0.1777, 0.4226], ["O", 0.5424, 0.7758, 0.1981], ["O", 0.8572, 0.9999, 0.8742], ["O", 0.4276, 0.451, 0.9329], ["O", 0.4069, 0.5129, 0.5509], ["Ga", 0.1311, 0.0763, 0.6193], ["Ga", 0.2514, 0.9119, 0.7885], ["Ga", 0.7861, 0.259, 0.0888], ["Zr", 0.437, 0.4235, 0.3511], ["O", 0.2741, 0.7891, 0.1404], ["O", 0.1027, 0.1743, 0.1917], ["O", 0.3999, 0.9089, 0.7002], ["Zr", 0.6297, 0.0455, 0.5144], ["O", 0.8151, 0.7566, 0.7886], ["O", 0.6469, 0.9989, 0.3349], ["O", 0.0323, 0.3413, 0.3919], ["O", 0.9629, 0.122, 0.5484], ["O", 0.4831, 0.6762, 0.0029], ["O", 0.4502, 0.1289, 0.8603], ["O", 0.9123, 0.5852, 0.0028], ["Ga", 0.8326, 0.5157, 0.4431], ["Ga", 0.8104, 0.0157, 0.0286], ["Ga", 0.477, 0.9747, 0.828], ["Ga", 0.8356, 0.6183, 0.8604], ["O", 0.4075, 0.6047, 0.3352], ["O", 0.6296, 0.3195, 0.9157], ["O", 0.6266, 0.3926, 0.6582], ["O", 0.5973, 0.6796, 0.66], ["O", 0.4279, 0.2854, 0.7227], ["O", 0.8476, 0.4974, 0.7519], ["O", 0.5959, 0.3987, 0.3965], ["Ga", 0.3022, 0.9695, 0.2632], ["Ga", 0.1343, 0.7749, 0.231], ["O", 0.9664, 0.7766, 0.2727], ["O", 0.4048, 0.886, 0.3455], ["Ga", 0.7453, 0.886, 0.8372], ["Zr", 0.285, 0.2219, 0.834], ["Ga", 0.1012, 0.4663, 0.4906], ["Ga", 0.8723, 0.8614, 0.3679], ["Zr", 0.4016, 0.6518, 0.1692], ["Zr", 0.3819, 0.9055, 0.5285], ["O", 0.8507, 0.5337, 0.2761], ["O", 0.3957, 0.3075, 0.4816]]}, "structure_after_r2scan": {"lattice_angstrom": [[11.584, -0.156, 0.001], [-0.156, 11.53, 0.098], [0.001, 0.098, 11.454]], "sites_fractional": [["O", 0.7186, 0.1132, 0.121], ["Ga", 0.1854, 0.6442, 0.7548], ["O", 0.3521, 0.7298, 0.5427], ["O", 0.6913, 0.6293, 0.0814], ["Ga", 0.2657, 0.9068, 0.0244], ["O", 0.2785, 0.5392, 0.0898], ["Ga", 0.2893, 0.6116, 0.4518], ["O", 0.0869, 0.6238, 0.1725], ["O", 0.1053, 0.1569, 0.9053], ["Ga", 0.0286, 0.2688, 0.9838], ["O", 0.0277, 0.9866, 0.7127], ["O", 0.1575, 0.6017, 0.5931], ["O", 0.1418, 0.9322, 0.2505], ["O", 0.9607, 0.8568, 0.5062], ["O", 0.3083, 0.0354, 0.108], ["O", 0.6436, 0.1806, 0.631], ["O", 0.7614, 0.614, 0.5499], ["O", 0.8786, 0.2135, 0.9819], ["Ga", 0.3422, 0.3769, 0.6215], ["Ga", 0.6653, 0.3136, 0.5179], ["O", 0.2414, 0.0696, 0.7438], ["O", 0.3071, 0.1155, 0.3116], ["O", 0.2024, 0.9363, 0.5241], ["O", 0.6262, 0.9563, 0.7755], ["O", 0.2239, 0.3401, 0.7268], ["Ga", 0.5782, 0.8589, 0.3308], ["Zr", 0.6017, 0.4855, 0.9905], ["O", 0.1804, 0.7229, 0.3831], ["Ga", 0.0131, 0.2976, 0.2437], ["Ga", 0.3608, 0.4026, 0.0819], ["O", 0.3514, 0.3216, 0.2256], ["Ga", 0.6965, 0.5394, 0.6922], ["O", 0.2144, 0.6496, 0.9205], ["Ga", 0.9073, 0.9772, 0.6075], ["Ga", 0.3296, 0.1651, 0.4586], ["O", 0.9872, 0.577, 0.4503], ["O", 0.4899, 0.493, 0.1615], ["Ga", 0.6232, 0.7667, 0.0588], ["O", 0.0441, 0.3827, 0.1089], ["Zr", 0.5762, 0.2544, 0.7786], ["O", 0.37, 0.8877, 0.9082], ["O", 0.9655, 0.9944, 0.0599], ["O", 0.8174, 0.3714, 0.5055], ["Ga", 0.9865, 0.6161, 0.2946], ["O", 0.7309, 0.7859, 0.3821], ["Ga", 0.2685, 0.1891, 0.1653], ["O", 0.8921, 0.0065, 0.2993], ["Ga", 0.8121, 0.546, 0.1274], ["O", 0.7584, 0.9268, 0.5837], ["Ga", 0.4475, 0.6405, 0.6374], ["Ga", 0.0243, 0.0131, 0.8872], ["O", 0.2858, 0.2694, 0.0147], ["O", 0.1935, 0.1854, 0.5285], ["O", 0.2299, 0.47, 0.409], ["O", 0.0583, 0.3998, 0.8935], ["Ga", 0.3673, 0.6038, 0.9184], ["Ga", 0.7641, 0.1108, 0.2866], ["O", 0.679, 0.5707, 0.8575], ["O", 0.4524, 0.0689, 0.5095], ["O", 0.3506, 0.6162, 0.7598], ["O", 0.7111, 0.8855, 0.0005], ["O", 0.1705, 0.7964, 0.7057], ["Ga", 0.0245, 0.0282, 0.2032], ["Zr", 0.1133, 0.7792, 0.5372], ["O", 0.1459, 0.9113, 0.9183], ["O", 0.0248, 0.3785, 0.6146], ["O", 0.7307, 0.4112, 0.1002], ["Zr", 0.0927, 0.5428, 0.0056], ["O", 0.862, 0.2425, 0.234], ["O", 0.5596, 0.8601, 0.501], ["Ga", 0.9425, 0.2727, 0.5154], ["Ga", 0.9975, 0.4501, 0.752], ["Ga", 0.6904, 0.7651, 0.5465], ["O", 0.0382, 0.5973, 0.8126], ["O", 0.7185, 0.1756, 0.4297], ["O", 0.5433, 0.7803, 0.1966], ["O", 0.8584, 0.0065, 0.8645], ["O", 0.4318, 0.4572, 0.938], ["O", 0.4051, 0.5114, 0.5509], ["Ga", 0.1339, 0.071, 0.6159], ["Ga", 0.2525, 0.9099, 0.7858], ["Ga", 0.7799, 0.2657, 0.0907], ["Zr", 0.438, 0.4258, 0.3534], ["O", 0.276, 0.7886, 0.1404], ["O", 0.1017, 0.1729, 0.1919], ["O", 0.3967, 0.9103, 0.6955], ["Zr", 0.6304, 0.0444, 0.5194], ["O", 0.8277, 0.7617, 0.7894], ["O", 0.6439, 0.0043, 0.3372], ["O", 0.0272, 0.3412, 0.3932], ["O", 0.9567, 0.1213, 0.549], ["O", 0.4858, 0.6807, 0.0019], ["O", 0.4562, 0.1281, 0.8484], ["O", 0.9151, 0.5858, 0.0073], ["Ga", 0.8309, 0.5199, 0.449], ["Ga", 0.8163, 0.0365, 0.0194], ["Ga", 0.4807, 0.9737, 0.8208], ["Ga", 0.8525, 0.6213, 0.8565], ["O", 0.4077, 0.6061, 0.3367], ["O", 0.6313, 0.3247, 0.924], ["O", 0.6288, 0.3981, 0.6593], ["O", 0.5968, 0.6782, 0.6594], ["O", 0.4251, 0.3108, 0.7413], ["O", 0.8475, 0.4966, 0.7522], ["O", 0.5951, 0.3968, 0.3985], ["Ga", 0.3035, 0.968, 0.2577], ["Ga", 0.1361, 0.7726, 0.2306], ["O", 0.9677, 0.773, 0.2724], ["O", 0.4041, 0.8847, 0.3409], ["Ga", 0.7493, 0.8843, 0.8378], ["Zr", 0.2841, 0.2182, 0.8343], ["Ga", 0.0981, 0.4632, 0.4942], ["Ga", 0.8732, 0.8576, 0.3642], ["Zr", 0.4045, 0.6544, 0.1698], ["Zr", 0.3794, 0.9028, 0.5232], ["O", 0.8476, 0.5372, 0.2818], ["O", 0.3947, 0.3055, 0.4848]]}, "run_times": ["r²SCAN and HSE06 on the channel's crystal in our DFT code (4 atoms): 11 s on 16 vCPUs (Intel Xeon).", "melt, quench and vibrations of the glass with PET-MAD, 6 runs (117 atoms): 2,547 to 2,969 s each on 4 vCPUs (AMD EPYC).", "r²SCAN relaxation of the glass in our DFT code, 6 runs (117 atoms): 190 to 483 s each on 16 vCPUs (AMD EPYC, Intel Xeon).", "levels of the glass in our DFT code, once with HSE06 and twice with dielectric-dependent PBE0, 6 runs (117 atoms): 322 to 690 s each on 16 vCPUs (AMD EPYC, Intel Xeon).", "melt and quench of the insulator on the channel with PET-MAD, 10 runs (294 atoms): 1,564 to 2,361 s each on 16 vCPUs (AMD EPYC).", "r²SCAN relaxation of the stack in our DFT code, 10 runs (384 atoms): 300 to 1,093 s each on 16 vCPUs (AMD EPYC, Intel Xeon)."]}